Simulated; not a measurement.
{"formula": "FrCdSbTe3", "space_group": "P2_1/m", "property": "Mössbauer parameters", "of": {"nucleus": "121Sb"}, "method": {"name": "r²SCAN+rVV10", "program": "dft", "known_error": "In our tests its isomer shifts missed 16 measured ones by 0.5 mm/s on average, and its quadrupole couplings missed 83 measured ones of various elements, three of them Sb's, by 10% in the median."}, "notes": ["The parameters are for atoms at rest. Velocities are for the γ ray of 37.13 keV. The coupling is eQVzz, for the ground level's tabulated quadrupole moment Q of −543 mb (Stone, IAEA, INDC(NDS)-0833, 2021).", "The isomer shift is against InSb, from the density at the nucleus by a straight line that is fitted to the measured shifts of 16 sites. In our tests that line put InSb itself at +0.47 mm/s, and not at zero. How well it ranks similar crystals hasn't been tested.", "Spin–orbit coupling is left out, which can move the gradients at and beside Sb and Te. In our tests it moved some heavy elements' by next to nothing, and Bi's in Bi₂Se₃ by over half.", "The remaining notes are on the crystal's structure and ground state.", "Nearly all the compounds of Fr from which the hull is built are copies of like elements' compounds, so a missing competing phase is likelier than usual.", "The gap in r²SCAN+rVV10 is typically 20 to 30% too narrow, by our tests.", "With spin–orbit coupling a gap in r²SCAN+rVV10 is usually too narrow, so it needn't be nearer the real one than the gap without."], "values": {"sites": {"Sb": {"isomer_shift_mm_per_s": -6.71, "quadrupole_coupling_mm_per_s": 3.47, "Vzz_1e21_V_per_m2": -7.93, "asymmetry": 0.13, "Vzz_axis": "towards a neighbouring Te"}}}, "structure": {"cell": {"a": 10.006, "b": 4.537, "c": 11.117, "beta": 110.61}, "sites": [["Fr", "2e", 0.2225, 0.25, 0.263], ["Cd", "2e", 0.0837, 0.25, 0.6204], ["Sb", "2e", 0.6722, 0.25, 0.1195], ["Te", "2e", 0.1201, 0.25, 0.8847], ["Te", "2e", 0.527, 0.25, 0.8484], ["Te", "2e", 0.7846, 0.25, 0.4497]], "relaxed_in": "r²SCAN+rVV10", "starting_structure": "a guess, made by putting other elements into another crystal's structure, with its cell estimated from like compounds, by learned potentials and a fit to DFT's volumes"}, "ground_state": {"method": "r²SCAN+rVV10", "program": "dft", "energy_above_hull_meV_per_atom": 3, "magnetic_order": "none"}, "notes_on_the_results": {"notes": ["By Löwdin's projections, Sb's valence shell holds 1.95 s and 2.67 p electrons, of which the p orbital along the axis of Vzz holds 0.91 electrons, and the two across it 0.88 each on average. These counts move charge from anions to cations, so they compare only between sites with like neighbours, and to about 0.03 electron. In our tests an imbalance of under 0.2 electron followed the gradient poorly. In a few test crystals an s electron was worth about −19 mm/s of shift, and a p electron +1."]}, "run_times": {"this_property": ["r²SCAN+rVV10 single point with electric field gradients (12 atoms, 80 k-points): 32 s on 16 vCPUs (Intel Xeon).", "r²SCAN+rVV10 single point (12 atoms, 80 k-points): 42 s on 16 vCPUs (Intel Xeon).", "Together these used 20 vCPU-minutes."]}}